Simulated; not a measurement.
{"formula": "Eu4NiRe2O12", "space_group": "R3m", "property": "magnetic ground state among collinear orders", "method": {"name": "r²SCAN+U (U = 2.4 eV on Ni)", "program": "dft", "known_error": "On oxides and halides with a U in our tests, it told rightly whether a magnet has a net moment or is an antiferromagnet in 158 of 184, missed measured ordered moments by 0.3 μB on average, and gave an order to 10 of 11 that really have none. Its competing phases and elements may have used any of our builds. Put on one zero, their energies agreed within 0.13 meV per atom in nine of ten, but about one magnetic run in fifty ended in another state."}, "notes": ["The moments are spins alone, and a site's is that within a sphere whose radius is about 0.4 of its atom's shortest bond. That holds only a third to three quarters of a 4d or 5d ion's spin.", "A label such as Eu1 counts that element's sites, in the structure's order.", "The values with spin–orbit coupling rest on a further run, with no atom moved and the spins started along c. All the others leave it out.", "The polarisation is averaged over about 0.1 eV.", "r²SCAN can make the volume of a compound of divalent Eu 5% too small.", "The magnetic orders were compared without spin–orbit coupling, which is strong on Re, and can change which is lowest."], "caution": "Some of these results are doubtful; see the notes after them.", "values": {"magnetic_order": "ferromagnetic", "kind_of_order_is_decided_in_this_method": false, "net_moment_μB_per_formula_unit": 30.0, "magnetisation_T": 1.48, "site_moments_μB": {"Eu1": 6.57, "Eu2": 6.6, "Eu3": 6.56, "Eu4": 6.64, "Ni": 1.65, "Re1": 0.12, "Re2": 0.37}, "spin_polarisation_at_fermi_level_percent": 100, "whole_band_gap_of_the_insulating_spin_eV": 2.59, "with_spin_orbit": {"sizes_of_spin_moments_μB": {"Eu": 6.55, "Ni": 1.65, "Re": {"from": 0.12, "to": 0.36}}, "net_spin_moment_μB_per_formula_unit": 29.81}, "without_it_on_the_same_k_points": {"sizes_of_spin_moments_μB": {"Eu": 6.59, "Ni": 1.65, "Re": {"from": 0.12, "to": 0.37}}, "net_spin_moment_μB_per_formula_unit": 30.0}, "list_of_orders": [{"order": "parallel spins", "energy_meV_per_magnetic_atom": 0}, {"order": "spins opposed in all of the Ni–Re2 pairs at 2.63 Å, none of the Ni–Ni pairs at 5.52 Å, none of the Eu2–Eu3 pairs at 3.77 Å, none of the Eu2–Eu4 pairs at 3.79 Å and none of the Eu1–Eu3 pairs at 3.85 Å", "energy_meV_per_magnetic_atom": 0.8}, {"order": "spins opposed in all of the Ni–Re2 pairs at 2.63 Å, none of the Ni–Ni pairs at 5.52 Å, none of the Eu2–Eu3 pairs at 3.77 Å, all of the Eu2–Eu4 pairs at 3.79 Å and none of the Eu1–Eu3 pairs at 3.85 Å", "energy_meV_per_magnetic_atom": 4.6}]}, "structure": {"cell": {"a": 5.517, "c": 26.886}, "sites": [["Eu", "3a", 0, 0, 0], ["Eu", "3a", 0, 0, 0.1554], ["Eu", "3a", 0, 0, 0.4135], ["Eu", "3a", 0, 0, 0.565], ["Ni", "3a", 0, 0, 0.8687], ["Re", "3a", 0, 0, 0.2842], ["Re", "3a", 0, 0, 0.7708], ["O", "9b", 0.1609, 0.8391, 0.3197], ["O", "9b", 0.1702, 0.8298, 0.4844], ["O", "9b", 0.1695, 0.8305, 0.7387], ["O", "9b", 0.1758, 0.8242, 0.9053]], "relaxed_in": "r²SCAN+U (U = 2.4 eV on Ni)", "starting_structure": "a guess, made by putting other elements into another crystal's structure, and relaxing or resizing it with learned potentials"}, "ground_state": {"method": "r²SCAN+U", "program": "dft", "energy_above_hull_meV_per_atom": 121}, "notes_on_the_results": {"notes": ["By their coarse meshes of k-points, the list's energies can be several meV off.", "The lowest calculated mixture of competing phases rests on the fitted energy of Ni, with which that metal's compounds are usually off by 0.1 eV for each of its atoms, and seldom by over 0.3. Alloys and other metal-rich compounds of Ni are left out in r²SCAN+U, and one of them might lower the mixture.", "The magnetic order is undecided, since the lowest states are too close to rank with confidence. One of them has a net moment of 26.0 μB per formula unit, and the values are for another.", "This is the lowest state found from 21 collinear starts. The list's distances and energies, per magnetic atom, are from rougher runs with fewer k-points, on the structure relaxed from parallel spins. With the two compared states relaxed and with the full k-points, the best other state lies 0.5 meV per magnetic atom higher. The list leaves out further states, from +7.0 up. The atoms that count as magnetic here are all of the Eu, all of the Ni and half of the Re.", "The Re ions lie on a symmetry axis and, by a rough count from the net moment, may have their d level partly filled. Uniform strains that split it led to no clearly lower state, but no run started from a Jahn–Teller distortion that alternates from ion to ion. So r²SCAN+U could have missed a gap that needs such a distortion, or an order of the orbitals or charges.", "The electrons with a U may settle in several states, and this is the lowest that a search found in this cell.", "It is a half-metal, with its gap in the minority spin. r²SCAN puts europium's filled 4f states too high, which often closes a gap, and then makes its magnetic order and spin polarisation unreliable. In that functional the crystal's electrons nearly fill whole bands, so the real one may well be a semiconductor.", "Spin–orbit coupling takes the ground state's density of states at the Fermi level from 0.64 to 1.07 per eV per atom. So large a change may come from a sharp peak, and is then unreliable."]}}